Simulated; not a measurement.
{"formula": "Sr2Fe3O3S2", "space_group": "Pbam", "property": "magnetic ground state among collinear orders", "method": {"name": "r²SCAN", "program": "dft", "known_error": "On insulators without a U in our tests, it told rightly whether a magnet has a net moment or is an antiferromagnet in 124 of 135, missed measured ordered moments by 0.4 μB on average, and gave an order to 9 of 22 that really have none. Its competing phases and elements may have used one too. Put on one zero, their energies agreed within 0.13 meV per atom in nine of ten, but about one magnetic run in fifty ended in another state."}, "notes": ["The moments are spins alone, and a site's is that within a sphere whose radius is about 0.4 of its atom's shortest bond.", "A label such as Fe1 counts that element's sites, in the structure's order.", "r²SCAN puts the magnetic metals Cr, Fe and Co too low in energy beside many of their compounds, so this crystal's energy above the hull may be too high."], "caution": "Some of these results are doubtful; see the notes after them.", "values": {"magnetic_order": "antiferromagnetic", "kind_of_order_is_decided_in_this_method": true, "net_moment_μB_per_formula_unit": 0.0, "site_moments_μB": {"Fe1": [3.17, -3.17], "Fe2": [3.18, -3.18], "O2": [0.05, -0.05], "S": [0.09, -0.09, 0.03, -0.03]}, "list_of_orders": [{"order": "the ground state's order (spins opposed in half of the Fe1–Fe2 pairs at 2.88 Å, all of the Fe2–Fe2 pairs at 3.92 Å, all at 4.14 Å, none at 4.23 Å, half of the Fe1–Fe2 pairs at 4.93 Å and half of the Fe2–Fe2 pairs at 4.95 Å)", "energy_meV_per_magnetic_atom": -91}, {"order": "spins opposed in half of the Fe1–Fe2 pairs at 2.88 Å, all of the Fe2–Fe2 pairs at 3.92 Å, all at 4.14 Å, all at 4.23 Å, half of the Fe1–Fe2 pairs at 4.93 Å and all of the Fe2–Fe2 pairs at 4.95 Å", "energy_meV_per_magnetic_atom": -88}, {"order": "spins opposed in half of the Fe1–Fe2 pairs at 2.88 Å, all of the Fe2–Fe2 pairs at 3.92 Å, all at 4.14 Å, all at 4.23 Å, half of the Fe1–Fe2 pairs at 4.93 Å and none of the Fe2–Fe2 pairs at 4.95 Å", "energy_meV_per_magnetic_atom": -82}, {"order": "parallel spins", "energy_meV_per_magnetic_atom": 0}]}, "structure": {"cell": {"a": 7.653, "b": 9.904, "c": 3.922}, "sites": [["Sr", "4g", 0.0909, 0.3417, 0], ["Fe", "2a", 0, 0, 0], ["Fe", "4h", 0.2469, 0.5851, 0.5], ["O", "2d", 0, 0.5, 0.5], ["O", "4g", 0.2325, 0.091, 0], ["S", "4h", 0.1008, 0.8404, 0.5]], "relaxed_in": "r²SCAN", "starting_structure": "a calculated one from the Open Quantum Materials Database"}, "ground_state": {"method": "r²SCAN", "program": "dft", "energy_above_hull_meV_per_atom": 74}, "notes_on_the_results": {"notes": ["By their coarse meshes of k-points, the list's energies can be several meV off.", "Spins are opposed in half of the Fe1–Fe2 pairs at 2.88 Å and in all of the Fe1–Fe1 pairs at 3.92 Å. The pairs that O bridges at over 140° are Fe–O–Fe at 3.92 Å (170°) and 4.14 Å (180°), all opposed.", "This is the lowest state found from 36 collinear starts. The list's distances and energies, per Fe, are from rougher runs with fewer k-points, on one structure close to the final one. With the two compared states relaxed and with the full k-points, this state lies 64 meV per Fe below parallel spins. The list leaves out further states, from −73 up. In the list, the state at 0 is a metal.", "In its magnetic order, a distortion shifts atoms by up to 0.08 Å, which is averaged out in the structure that is given. Before that averaging, Fe2 has 3 O (1 at 1.94, 1 at 2.00 and 1 at 2.07 Å).", "Without a U, the gap in r²SCAN of a compound with moments on an open d shell can be several times too narrow."]}}